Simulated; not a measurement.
{"title": "A matched pair for the selective deposition of Ru: Ru(EtCp)(dmpd), with no inhibitor, on oxidised Cu and on SiO₂", "precursor": "Ru(EtCp)(dmpd) [(2,4-dimethylpentadienyl)(ethylcyclopentadienyl)ruthenium]", "co-reactant": "H₂ [hydrogen]", "series": ["Selective deposition: Ru(EtCp)(dmpd) [(2,4-dimethylpentadienyl)(ethylcyclopentadienyl)ruthenium], with no inhibitor, on two surfaces. The first is each member in turn, and the second is amorphous SiO₂ with 4.1 OH per nm²", "Selective deposition: each precursor, with no inhibitor, on two surfaces. The first is Cu₂O(100) with 5.6 bridging OH per nm² (a model of copper's native oxide), and the second is amorphous SiO₂ with 4.1 OH per nm²"], "method": "Plane-wave PAW DFT, on periodic slabs. Learned potentials quenched any glass and proposed the poses and paths, and r²SCAN+rVV10 refined the lowest, so it gives the structures, bond lengths and charges. The other functionals' energies are single points on those structures, with hybrids only where the slab has a gap. A lower pose or path may exist, and only a few sorts of first reaction were searched.", "known_errors": "Such calculations failed our test of whether they predict a measured selectivity. A kinetic rule, which we fixed beforehand, turned their energies into a call of growth on one surface, on the other, or with no selectivity. It was right for 22 of 50 published cases (44%), where always saying “no selectivity” is right for 25. Of the 25 selective cases it got 6 and had 3 backwards, and it called 9 of the other 25 selective. Where all the functionals agreed it was right for 19 of 38. On 24 further cases it got 11, as does that same guess. This tests the slabs, the energies and that rule together, and says nothing of any one energy's accuracy. The simpler comparisons of rates that are given here weren't tested themselves, and neither they nor the methods' agreement should be read as a forecast of whether or where a film grows. Each surface is one small, ideal patch, which is taken to stay as it is. A rate is that of the most reactive site that was found, however scarce, so a face with few such sites can seem as reactive as one with many. Steps, grain boundaries, dirt, later reactions, the precursor's decomposition in the gas and the growth of nuclei are left out, so a ratio of first steps' rates isn't a film's selectivity. This method's transition states missed our check against measurements: r²SCAN+rVV10 put 18 of 19, mostly of small molecules on silicon and metals, lower against the gas than experiments do, and was off by 0.38 eV on average (76% of their mean size, or 3.7 decades in a rate at 250 °C), and rev-vdW-DF2 by 0.30 eV (59%). A second check judged r²SCAN+rVV10's mean errors by pass marks that we fixed beforehand. Its measurements are mostly of small molecules, and its desorptions mostly of weakly bound ones, near 200 K. The 55 free-energy barriers to desorption from metals were 22% off, mostly too high, which passes, but is no better than guessing one value for all (rev-vdW-DF2 was 30% off, mostly too low, and misses). Without Au and Ag r²SCAN+rVV10's error is 32%, which would miss. The 31 on bare oxides and graphite were 18% off, which passes (rev-vdW-DF2 was 29% off, and misses). The 20 prefactors of desorption were 1.5 decades off, mostly too high, which only just passes, but is no better than guessing one value for all. The 16 free-energy barriers to a first reaction on metals were 26% off, mostly too low, which misses (rev-vdW-DF2 was 26% off, mostly too low, and misses). The 14 free-energy barriers to a layer's decomposition on metals were 51% off, mostly too high, which misses, and is no better than guessing one value for all (rev-vdW-DF2 was 50% off, and misses). The worst was four times too high, in a perfect layer that left its fragments no free site, and 3 more layers gave no value. The 10 chances that a precursor reacts at a collision were 4.2 decades off, too high in 8, which misses, and is no better than guessing one value for all (rev-vdW-DF2 was 4.0 decades off, too high in 8, and misses). About half of those references are our estimates from the dose that saturates a face, whereas the calculation is for its best site. The 12 chances that H₂ or CH₄ reacts at a collision with a metal were 1.6 decades off, too high in 12, which passes (rev-vdW-DF2 was 1.0 decades off, too high in 10, and passes). The 43 full layers' densities were 27% off, which misses. On metals the outcome was right for 42 of 43 molecules that react on heating, and 18 of 27 that leave whole, which misses. Another 5 of its slowest cases hadn't ended. No rate was checked for a precursor of Mo, Ru or Hf, on a native oxide, or for any precursor on a layer. The SiO₂ slab isn't in its lowest form. The values here count from the slab as it was prepared, unless they say otherwise.", "definitions": "Energies are electronic ones, in eV, with no zero-point term. A binding energy, a top and a reaction energy count from the surface and the molecule apart, and are negative where they lie lower. A reaction's top is its highest saddle, or what stands in for one, and its products may lie higher still. Its barrier is that top above the whole molecule's bound state, as it's given. No barrier was searched between that state and the gas or a path's start, so the desorption barrier is taken as the binding's size. A reaction's values are those of the site where its path was followed, and its product may lie lower at another. A table of the fastest reaction's rates takes each method's own fastest at each temperature. A star marks what is bound to the surface, and ·H a molecule or ligand that has taken up a hydrogen.", "rates": {"about": "Rates are by transition-state theory, from each named method's energies on r²SCAN+rVV10's structures, with a value for each temperature. The spread is the range of the methods' logarithms. rev-vdW-DF2 and optB88-vdW are close kin, so their agreement shows little. Gases are ideal, with their translation, rigid rotation, symmetry number and spin. Calculated vibrations are r²SCAN+rVV10's harmonic ones, of the whole molecule and of the surface's light atoms that it engages. A small imaginary one counts as real, and any under 50 cm⁻¹ is raised to that. Estimated vibrations come from a rule of ours, which turns a gas's rigid motions into soft vibrations and is fitted to calculated ones, so their prefactors are only typical ones. On 919 calculated states, most of them outside that fit, it misses the free energy's thermal part by 12% on average (about 13-fold in a rate at 280 °C), and by far more with bulky ligands, so it's shifted to match a like calculated state where there is one. Where H₂ meets a precursor's fragment, the estimate for a top or an added product is instead the median of the like calculated ones, which misses those by 7% on average. Every site is taken to cover 0.2 nm², to match the calculated one, to ignore its neighbours and to trap each molecule that strikes it while it's empty. Desorption follows from that by detailed balance. “At once” marks a constant over kT/h, about 10¹³ s⁻¹, where this theory fails and no spread is given. A reaction's rate is how fast an unreacted site is converted for good, if that were its only reaction. A product can fall back until its by-product leaves, or until a further step uses it up, which is assumed to take a second. Only the time that a site spends unreacted is counted, so a rate can exceed that step's. The rate includes the wait for a molecule, so it can't exceed the collisions, and methods that all reach that limit may still differ on the barrier. Tunnelling, other conformers and a weakly bound molecule's free gliding are left out, so the spread isn't the whole error. These are single steps on an ideal face, and not rates of growth.", "celsius": [150, 250, 350], "pressures_Pa": {"precursor": 10, "co-reactant": 100}}, "surfaces": {"oxidised Cu": {"is": "Cu₂O(100) with 5.6 bridging OH per nm² (a model of copper's native oxide)", "note": "A real native oxide is disordered, can have Cu(II) at its top, and has the metal beneath it. This slab has none of those, and no Cu that lacks a bond.", "slab's_band_edges_from_the_vacuum_eV": {"r²SCAN+rVV10": {"highest_filled": -4.16, "lowest_empty": -3.0}, "HSE06-D3(BJ)": {"highest_filled": -4.9, "lowest_empty": -2.51}}}, "SiO₂": {"is": "amorphous SiO₂ with 4.1 OH per nm²", "note": "This is one patch of 1.5 nm² of one glass, whose sites differ from each other and from other patches'. It has strained small rings, and hollows about 5 Å deep.", "slab's_band_edges_from_the_vacuum_eV": {"r²SCAN+rVV10": {"highest_filled": -8.15, "lowest_empty": -1.93}, "HSE06-D3(BJ)": {"highest_filled": -9.09, "lowest_empty": -1.75}}}}, "co_reactant_on_the_clean_surface": {"oxidised Cu": {"cell": "1.43 nm², 120 atoms before the gas, 1×1 k-points and 540 eV", "whole_molecule": {"shortest_distances_Å": {"its H to the face's Cu": 3.04}, "bader_charge_of_the_bound_molecule_e": -0.01, "binding_energy_eV": {"r²SCAN+rVV10": -0.09, "rev-vdW-DF2": -0.07, "optB88-vdW": -0.09, "HSE06-D3(BJ)": -0.1, "spread": "0.03 eV"}, "vibrations": "calculated", "desorption": {"log10_prefactor_per_second_at_250_C": 12.2, "log10_rate_constant_per_second": {"r²SCAN+rVV10": [12.2, 12.3, 12.2], "rev-vdW-DF2": [12.5, 12.4, 12.4], "optB88-vdW": [12.2, 12.2, 12.2], "HSE06-D3(BJ)": [12.1, 12.1, 12.1], "spread": [0.4, 0.3, 0.3]}}}, "fastest_reaction_by_r²SCAN+rVV10_at_250_C": {"equation": "OH* + H₂ → H* + H₂O", "sort": "condensation of its H–H with the face's O–H group", "lengths_at_its_top_Å": {"H–H, parting": 0.88, "H–O, forming": 1.52, "Cu–H, forming": 1.6}, "barrier_eV": {"r²SCAN+rVV10": 1.02, "rev-vdW-DF2": 1.06, "optB88-vdW": 1.12, "HSE06-D3(BJ)": 1.07, "spread": "0.10 eV (10%)"}, "reaction_energy_with_the_by_product_in_the_gas_eV": {"r²SCAN+rVV10": 0.1, "rev-vdW-DF2": 0.08, "optB88-vdW": 0.18, "HSE06-D3(BJ)": 0.02, "spread": "0.16 eV (160%)"}, "desorption_barrier_of_the_by_product_eV": "The products lie under 0.1 eV higher apart than where the path ended, which may be a strained state.", "vibrations": "calculated", "log10_prefactor_per_second_at_250_C": 10.5}, "log10_rate_of_the_fastest_reaction_per_site_per_second": {"r²SCAN+rVV10": [-7.4, -5.2, -3.7], "rev-vdW-DF2": [-8.1, -5.8, -4.2], "optB88-vdW": [-8.5, -6.1, -4.4], "HSE06-D3(BJ)": [-7.8, -5.5, -4.0], "spread": [1.1, 0.9, 0.7]}, "other_reactions": [{"equation": "H₂ → H* + H*", "doubts": ["Some of these results are doubtful; see the notes after them."], "notes_on_the_results": {"doubts": ["At 250 °C its product mostly falls back.", "A stretch of its way has no located saddle, and a higher one may lie there.", "A path with a saddle 0.29 eV lower was passed over, for its poorer product or its other stages."]}}]}}, "co_reactant_on_what_the_precursor_leaves_at_250_C": {"oxidised Cu": {"the_fragment": "It's the product of O–H* + Ru(EtCp)(dmpd) → O–Ru(EtCp)* + Hdmpd. The fragment is taken as given. By r²SCAN+rVV10 at 250 °C and 10 Pa it forms at 10^-2.3 s⁻¹ for each site. That first reaction has doubts of its own. An atom that is called the face's may be the fragment's.", "cell": "1.43 nm², 136 atoms before the gas, 1×1 k-points and 540 eV", "whole_molecule": {"shortest_distances_Å": {"its H to the face's O": 2.53}, "bader_charge_of_the_bound_molecule_e": -0.01, "binding_energy_eV": {"r²SCAN+rVV10": -0.09, "rev-vdW-DF2": -0.08, "optB88-vdW": -0.11, "HSE06-D3(BJ)": -0.12, "spread": "0.04 eV"}, "vibrations": "calculated", "desorption": {"log10_rate_constant_per_second": {"r²SCAN+rVV10": ["at once", "at once", 13.0], "rev-vdW-DF2": ["at once", "at once", 13.1], "optB88-vdW": [12.8, 12.9, 12.9], "HSE06-D3(BJ)": [12.7, 12.8, 12.8], "spread": [null, null, 0.3]}}}, "fastest_reaction_by_r²SCAN+rVV10_at_250_C": {"equation": "Ru(EtCp)* + H₂ → RuH(EtCp)* + H*, with that H on an atom that held the fragment", "doubts": ["Some of these results are doubtful; see the notes after them."], "sort": "scission of its H–H bond across the fragment's bond to the face", "lengths_at_its_top_Å": {"H–H, parting": 0.89, "H–O, forming": 1.57, "Ru–H, forming": 1.79}, "bader_charge_of_the_gas's_atoms_at_its_end_e": 0.3, "barrier_eV": {"r²SCAN+rVV10": 0.96, "rev-vdW-DF2": 1.0, "optB88-vdW": 1.04, "HSE06-D3(BJ)": 0.86, "spread": "0.18 eV (19%)"}, "top_eV": {"r²SCAN+rVV10": 0.87, "rev-vdW-DF2": 0.91, "optB88-vdW": 0.93, "HSE06-D3(BJ)": 0.74, "spread": "0.19 eV (22%)"}, "reaction_energy_eV": {"r²SCAN+rVV10": -0.19, "rev-vdW-DF2": -0.05, "optB88-vdW": -0.04, "HSE06-D3(BJ)": -0.32, "spread": "0.28 eV (147%)"}, "vibrations": "calculated", "log10_prefactor_per_second_at_250_C": 10.9, "notes_on_the_results": {"doubts": ["By r²SCAN+rVV10 at 250 °C its product mostly falls back, so its rate rests on the assumed further step, and would be higher if that is quicker.", "Its reaction energy is that of a lower form of the product, to which no way was calculated."]}}, "log10_rate_of_the_fastest_reaction_per_site_per_second": {"r²SCAN+rVV10": [-8.8, -8.9, -8.9], "rev-vdW-DF2": [-10.5, -10.2, -10.1], "optB88-vdW": [-10.6, -10.4, -10.2], "HSE06-D3(BJ)": [-7.3, -7.7, -7.9], "spread": [3.3, 2.7, 2.3]}, "other_reactions": [{"equation": "Ru(EtCp)* + H₂ → RuH* + EtCpH", "doubts": ["Some of these results are doubtful; see the notes after them."], "r²SCAN+rVV10": {"top_eV": 0.89, "reaction_energy_with_the_by_product_in_the_gas_eV": 2.55}, "notes_on_the_results": {"doubts": ["At 250 °C its product mostly falls back.", "The total spin changes on its way, and that crossing wasn't calculated."]}}]}, "SiO₂": {"the_fragment": "It's the product of O–H* + Ru(EtCp)(dmpd) → O–Ru(EtCp)* + Hdmpd. The fragment is taken as given. By r²SCAN+rVV10 at 250 °C and 10 Pa it forms at 10^-3.0 s⁻¹ for each site. That first reaction has doubts of its own. An atom that is called the face's may be the fragment's.", "whole_molecule": {"shortest_distances_Å": {"its H to the face's Ru": 1.74}, "its_most_stretched_bond": "H–H, by 15%", "bader_charge_of_the_bound_molecule_e": -0.03, "binding_energy_eV": {"r²SCAN+rVV10": -0.43, "rev-vdW-DF2": -0.35, "optB88-vdW": -0.35, "HSE06-D3(BJ)": -0.4, "ωB97M-V": -0.42, "spread": "0.08 eV (19%)"}, "vibrations": "calculated", "desorption": {"log10_prefactor_per_second_at_250_C": 15.3, "log10_rate_constant_per_second": {"r²SCAN+rVV10": [11.4, 12.1, 12.6], "rev-vdW-DF2": [12.3, 12.9, "at once"], "optB88-vdW": [12.3, 12.9, "at once"], "HSE06-D3(BJ)": [11.7, 12.4, 12.8], "ωB97M-V": [11.4, 12.2, 12.7], "spread": [0.9, 0.8, null]}}}, "fastest_reaction_by_r²SCAN+rVV10_at_250_C": {"equation": "Ru(EtCp)* + H₂ → RuH* + EtCpH", "doubts": ["Some of these results are doubtful; see the notes after them."], "sort": "transfer of its hydrogen to the fragment's EtCp", "lengths_at_its_top_Å": {"H–H, parting": 2.65, "H–C, forming": 2.07, "Ru–H, forming": 1.59}, "barrier_eV": {"r²SCAN+rVV10": 1.5, "rev-vdW-DF2": 1.35, "optB88-vdW": 1.42, "HSE06-D3(BJ)": 1.62, "ωB97M-V": 1.79, "spread": "0.44 eV (29%)"}, "top_eV": {"r²SCAN+rVV10": 1.08, "rev-vdW-DF2": 1.01, "optB88-vdW": 1.07, "HSE06-D3(BJ)": 1.22, "ωB97M-V": 1.37, "spread": "0.36 eV (33%)"}, "reaction_energy_with_the_by_product_in_the_gas_eV": {"r²SCAN+rVV10": 3.79, "rev-vdW-DF2": 3.8, "optB88-vdW": 3.93, "HSE06-D3(BJ)": 3.65, "ωB97M-V": 3.51, "spread": "0.42 eV (11%)"}, "the_same_with_the_product_settled_to_a_lower_form_which_the_rates_do_not_use_eV": {"r²SCAN+rVV10": 2.72, "rev-vdW-DF2": 3.04, "optB88-vdW": 3.13, "HSE06-D3(BJ)": 2.62, "ωB97M-V": 2.64, "spread": "0.51 eV (19%)"}, "desorption_barrier_of_the_by_product_eV": {"r²SCAN+rVV10": 3.89, "rev-vdW-DF2": 3.82, "optB88-vdW": 3.94, "HSE06-D3(BJ)": 3.64, "ωB97M-V": 3.35, "spread": "0.59 eV (15%)"}, "vibrations": "calculated and estimated", "log10_prefactor_per_second_at_250_C": 12.9, "notes_on_the_results": {"doubts": ["By r²SCAN+rVV10 at 250 °C its product mostly falls back, so its rate rests on the assumed further step, and would be higher if that is quicker.", "Its saddle is very loose, or another motion's."]}}, "log10_rate_of_the_fastest_reaction_per_site_per_second": {"r²SCAN+rVV10": [-10.3, -10.3, -10.3], "rev-vdW-DF2": [-11.1, -11.0, -11.0], "optB88-vdW": [-11.2, -11.1, -11.1], "HSE06-D3(BJ)": [-11.8, -11.3, -11.2], "ωB97M-V": [-13.6, -12.8, -12.5], "spread": [3.3, 2.5, 2.2]}, "other_reactions": [{"equation": "Ru(EtCp)* + H₂ → RuH(EtCp)* + H*, with that H on an atom that held the fragment", "doubts": ["Some of these results are doubtful; see the notes after them."], "r²SCAN+rVV10": {"top_eV": 0.44, "reaction_energy_eV": 0.41}, "notes_on_the_results": {"doubts": ["At 250 °C its product mostly falls back.", "Its product is only a shoulder just past the saddle, and no settled form of it was found."]}}]}}, "comparison": {"about": "These are calculated steps on ideal slabs, and no forecast of whether or where a film grows, even where the methods agree. A rule that we built on such steps called 22 of 50 published cases of selective deposition rightly (44%), where always saying “no selectivity” gets 25. What follows comes from the same states as the rates above. The precursor's uptake is how often an empty site gains it for at least a second. Where the bound molecule stays that long, every collision is assumed to count, less any that a calculated saddle before that state turns back. Otherwise it's the collisions times the chance of its likeliest reaction that leaves its central atom there. It has a range where a product can fall back or carry that atom off, or where the whole molecule, if it ignored its neighbours, would fill most sites but leaves within a second, as the further step that uses that state up takes a second or no time. Where r²SCAN+rVV10 has a by-product leave within that second, its calculated exit is the further step, and gives no range.", "log10_of_the_precursor's_uptake_on_oxidised Cu_over_that_on_SiO₂": {"r²SCAN+rVV10": ["-6.5 to 1.2", 0.7, -0.5], "rev-vdW-DF2": ["-10.4 to -1.0", -1.6, -2.4], "optB88-vdW": ["-6.9 to -2.7", -2.4, -3.1], "HSE06-D3(BJ)": ["-8.7 to 8.0", -1.8, -2.6], "spread": [10.7, 3.1, 2.6]}, "at_250_C": "By r²SCAN+rVV10, on oxidised Cu the precursor is taken up by reacting (O–H* + Ru(EtCp)(dmpd) → O–Ru(EtCp)* + Hdmpd), at about 10^-2 s⁻¹. On oxidised Cu that reaction may have an easier way than the one that is given, so the rate may be too low. On SiO₂ the precursor is taken up by reacting (O–H* + Ru(EtCp)(dmpd) → O–Ru(EtCp)* + Hdmpd), at very roughly 10^-3 s⁻¹. On SiO₂ the top is approximate, so the rate is rough. Its calculated uptake is within tenfold on the two by r²SCAN+rVV10, but at least tenfold faster on SiO₂ by rev-vdW-DF2, optB88-vdW and HSE06-D3(BJ)."}, "run_times": {"about": "Measured hours of all the calculations that this pair draws on, most of which other records share. A card is a GPU.", "programs": ["dft", "dft", "PET-MAD-S 1.6.0", "dft-python", "simple-dftd3 1.7"], "r²SCAN+rVV10": {"core_hours": 1191.01, "card_hours": 0.22}, "rev-vdW-DF2": {"core_hours": 31.72}, "optB88-vdW": {"core_hours": 41.72}, "HSE06-D3(BJ)": {"core_hours": 305.8, "card_hours": 0.17}, "ωB97M-V": {"core_hours": 86.62, "card_hours": 0.32}, "searches, and other runs": {"core_hours": 504.59, "card_hours": 0.39}}}